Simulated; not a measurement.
{"formula": "Ca5VO6", "space_group": "C2/m", "property": "band gap and magnetic moments under pressure", "method": {"name": "r²SCAN+U (U = 1 eV on V), from cells of slightly less and more volume with the shape and atoms relaxed, at 0 K", "program": "dft", "known_error": "In our tests of r²SCAN on nine mostly stiff crystals without moments, the gap's dE/d ln V was on average 1.0 eV from the measured one and its dE/dP 7 meV per GPa, though a soft crystal's error per GPa can be many times that, and those tests say nothing of a magnet's slopes."}, "notes": ["The remaining notes are on the crystal's structure and ground state.", "In our tests on oxides, the gap in r²SCAN with a U missed measured ones by 0.5 eV on average, and was about as often too wide as too narrow.", "r²SCAN+U can choose the wrong magnetic order, or give one to a crystal that really has none."], "caution": "The crystal's structure or ground state is in some doubt; see the notes after the results.", "structure": {"cell": {"a": 5.77, "b": 9.994, "c": 5.762, "beta": 109.48}, "sites": [["Ca", "2a", 0, 0, 0], ["Ca", "4g", 0, 0.3354, 0], ["Ca", "4h", 0, 0.167, 0.5], ["V", "2d", 0, 0.5, 0.5], ["O", "4i", 0.2591, 0, 0.7425], ["O", "8j", 0.2426, 0.339, 0.7448]], "relaxed_in": "r²SCAN+U (U = 1 eV on V)", "starting_structure": "a calculated one from the Alexandria database"}, "values": {"gap_slope_with_pressure_meV_per_GPa": -23.6, "gap_slope_with_log_volume_eV": 2.95, "least_direct_gap_slope_with_log_volume_eV": 2.74, "log_moment_slope_with_log_volume": 0.11, "hydrostatic_bulk_modulus_GPa": 125}, "ground_state": {"method": "r²SCAN+U", "program": "dft", "energy_above_hull_meV_per_atom": 28, "band_gap_eV": 2.38, "magnetic_order": "antiferromagnetic"}, "notes_on_the_results": {"notes": ["With 2% less and more volume (steps of 0.02 in ln V), and the shape and atoms relaxed, in the same magnetic order, the pressure changes by +2.60 and −2.39 GPa, which is a bulk modulus of 125 GPa. Each 1% of volume changes a by 0.33%, b by 0.34% and c by 0.33%, and the angles too.", "The r²SCAN+U gap changes by −61 meV when squeezed and by +57 meV when stretched, so dE/d ln V is 2.95 eV and dE/dP is −23.6 meV per GPa.", "The least direct gap changes by −57 meV when squeezed and by +53 meV when stretched, so its dE/d ln V is 2.74 eV and its dE/dP is −22.0 meV per GPa.", "The integral of the spin density's size, which is 0.26 μB per atom, changes by −0.23% when squeezed and by +0.21% when stretched, so d ln m/d ln V is 0.11.", "The remaining notes are on the crystal's structure and ground state.", "The lowest calculated mixture of competing phases rests on the fitted energy of V, with which that metal's compounds are usually off by 0.1 eV for each of its atoms, and seldom by over 0.3. Alloys and other metal-rich compounds of V are left out in r²SCAN+U, and one of them might lower the mixture."]}, "run_times": {"this_property": ["r²SCAN+U relaxation in a fixed cell, 7 runs (24 atoms, 147 k-points, spin-polarised): from 26 s (2 steps) to 42 s (3 steps) on 16 vCPUs (AMD EPYC), summing to 3.8 min.", "r²SCAN+U single point with band energies, 3 runs (24 atoms, 147 k-points, bands at 26 k-points, spin-polarised): 21 to 28 s each on 16 vCPUs (AMD EPYC), summing to 74 s.", "Together these used 81 vCPU-minutes."]}}